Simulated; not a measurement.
{"formula": "CuSbTe3", "space_group": "P2_1/m", "property": "one free layer's structure and bands, and the energy to peel it off the crystal", "method": {"name": "r²SCAN+rVV10", "program": "dft", "known_error": "In our tests its exfoliation energies lay within the wide scatter of measurements for three crystals and 35% under the one measurement for a fourth, and of gapless layers only graphene has been compared, whose work function it put 0.3 eV too low."}, "notes": ["The layer's values leave out spin–orbit coupling.", "The shortest contact between the crystal's layers is Te–Te.", "The layer was relaxed with about 14 Å of vacuum between its images, keeping its symmetry, and wasn't tested for distortions or unstable vibrations. Its cell is converged to about 0.3% by its stress, with any steps made between relaxations in fixed cells.", "The space group and the ground state are the bulk crystal's, as are the sizes of the errors in the later notes, though their warnings about the method hold for the layer too."], "caution": "Some of these results are doubtful; see the notes after them.", "structure": {"free_layer": {"layer_group_in_its_standard_setting": "p2_1/m11", "cell": {"a": 3.982, "b": 11.635, "gamma": 90.0}, "columns": ["element", "x", "y", "height_Å"], "atoms": [["Cu", 0.75, 0.1096, -0.365], ["Cu", 0.25, 0.8904, 0.365], ["Sb", 0.75, 0.4098, -1.479], ["Sb", 0.25, 0.5902, 1.479], ["Te", 0.25, 0.2001, -1.655], ["Te", 0.25, 0.5977, -1.418], ["Te", 0.75, 0.8905, -1.28], ["Te", 0.25, 0.1095, 1.28], ["Te", 0.75, 0.4023, 1.418], ["Te", 0.75, 0.7999, 1.655]], "relaxed_in": "r²SCAN+rVV10"}, "bulk_crystal": {"cell": {"a": 7.529, "b": 3.99, "c": 9.499, "beta": 93.05}, "sites": [["Cu", "2e", 0.141, 0.25, 0.0909], ["Sb", "2e", 0.5766, 0.25, 0.319], ["Te", "2e", 0.0362, 0.25, 0.8129], ["Te", "2e", 0.2622, 0.25, 0.4855], ["Te", "2e", 0.6354, 0.25, 0.9032]], "relaxed_in": "r²SCAN+rVV10", "starting_structure": "a calculated one from the Alexandria database"}}, "values": {"exfoliation_energy_meV_per_Å2": 34.5, "exfoliation_energy_meV_per_atom": 162, "exfoliation_energy_from_a_better_stacking_meV_per_Å2": 37.8, "layer_band_gap_eV": 0.0, "layer_band_overlap_eV": 0.24, "layer_work_function_eV": 4.32, "layer_magnetic_order": "none", "layer_thickness_between_outermost_nuclei_Å": 3.31, "layer_strain_when_freed_percent": {"least": -1.4, "greatest": -0.2}, "layer_spacing_in_the_crystal_Å": 6.05, "shortest_contact_between_layers_Å": 3.45}, "ground_state": {"method": "r²SCAN+rVV10", "program": "dft", "energy_above_hull_meV_per_atom": 89, "magnetic_order": "none"}, "notes_on_the_results": {"notes": ["By an estimate from runs of rigid layers, the crystal would gain 3.4 meV/Å² by sliding its layers to another stacking.", "The layer's bands overlap only slightly, and the method makes gaps too narrow, so the real layer may have one.", "The remaining notes are on the crystal's structure and ground state.", "Started from a learned potential's guess instead, DFT relaxes the crystal into another form, with space group P2_1/m and 28.09 Å³ per atom, which is 21 meV per atom lower, and which the energy above the hull doesn't count."]}, "run_times": {"this_property": ["r²SCAN+rVV10 single point, 54 runs (10 atoms): from 22 s to 86 s (both of those: 770 k-points) on 16 vCPUs (Intel Xeon), summing to 47 min.", "r²SCAN+rVV10 relaxation in a fixed cell, 4 runs (10 atoms, 70 k-points, cell with vacuum): from 23 s (6 steps) to 36 s (8 steps) on 16 vCPUs (Intel Xeon), summing to 1.9 min.", "r²SCAN+rVV10 single point with band energies, 2 runs (10 atoms, 70 k-points, cell with vacuum): 36 s (bands at 27 k-points) and 48 s (bands at 103 k-points) on 16 vCPUs (Intel Xeon).", "Together these used 13 vCPU-hours."]}}